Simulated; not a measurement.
{"formula": "BaAg2SnTe3Se", "space_group": "P1", "property": "orbital make-up of the electronic states", "method": {"name": "r²SCAN+rVV10, with Löwdin's projections of the states", "program": "our DFT code", "known_error": "In our tests on 61 crystals, our DFT code and VASP agreed within 0.05 eV on a centre and 1 point on a share nine times in ten, but another choice of orbitals often changes a share by 10 to 60% of itself, and typically moves a centre by 0.1 eV, or by 0.3 for an early metal's d and 0.7 for a metal's p."}, "notes": ["Our DFT code projects the states on free atoms' orbitals, made orthogonal by Löwdin's method, and our own script averages over energy, so counts and shares are approximate.", "A shell's centre is the mean energy of the middle 80% of its filled states, over all its element's atoms, and its marks are the means around their 10% and 90% points. Its count includes its share of the bonds, so a formally empty shell has one too.", "The shares of the highest filled and the lowest empty state are means over any states that are degenerate with them. Those within 0.3 eV can differ, since a flatter band nearby can outweigh that state.", "The rest of the states lies in shells that aren't named, such as most elements' outer s, or in no orbital, as between the atoms. Most metals' empty p shells aren't projected on, so their neighbours' counts and shares take in part of that weight.", "The empty d shell of Ba is projected on for the shares, and not for the counts.", "The d shell of Ba is wide enough to take in part of the neighbours' states, so its weight in the filled states can be too high.", "These states are calculated without spin–orbit coupling, which would split Ba 5p, Se 4p, Sn 5p and Te 5p.", "The remaining notes are on the crystal's structure and ground state.", "r²SCAN+rVV10 puts Cu's and Ag's filled d levels too high, so such a compound's gap is typically 0.6 to 1.1 eV too narrow, and can close."], "caution": "The crystal's structure or ground state is in some doubt; see the notes after the results.", "structure": {"cell": {"a": 6.913, "b": 6.9, "c": 6.987, "alpha": 109.08, "beta": 115.9, "gamma": 102.51}, "sites": [["Ag", "1a", 0, 0, 0], ["Ag", "1a", 0.3768, 0.4158, 0.1493], ["Ba", "1a", 0.1834, 0.7509, 0.5073], ["Sn", "1a", 0.7131, 0.2148, 0.5096], ["Te", "1a", 0.1007, 0.5967, 0.916], ["Te", "1a", 0.3176, 0.267, 0.4892], ["Te", "1a", 0.6687, 0.2114, 0.0964], ["Se", "1a", 0.7298, 0.8581, 0.5378]], "relaxed_in": "r²SCAN+rVV10", "starting_structure": "a calculated one from the Open Quantum Materials Database"}, "values": {"filled_shells": {"Ag 4d": {"electrons_per_atom": 9.9, "centre_eV": -4.28, "lower_mark_eV": -5.1, "upper_mark_eV": -2.8}, "Ba 5p": {"electrons_per_atom": 6.0, "centre_eV": -13.9, "lower_mark_eV": -14.1, "upper_mark_eV": -13.3}, "Sn 5s": {"electrons_per_atom": 1.4, "centre_eV": -8.56, "lower_mark_eV": -12.8, "upper_mark_eV": -5.8}, "Sn 5p": {"electrons_per_atom": 2.2, "centre_eV": null, "lower_mark_eV": null, "upper_mark_eV": -2.4}, "Te 5s": {"electrons_per_atom": 1.8, "centre_eV": -11.35, "lower_mark_eV": -12.1, "upper_mark_eV": -7.6}, "Te 5p": {"electrons_per_atom": 4.7, "centre_eV": -2.73, "lower_mark_eV": -5.3, "upper_mark_eV": -1.1}, "Se 4p": {"electrons_per_atom": 4.8, "centre_eV": -3.16, "lower_mark_eV": -5.6, "upper_mark_eV": -1.4}}, "shares_within_0.3_eV_of_the_valence_band_top_percent": {"Te 5p": 57, "Ag 4d": 18, "Se 4p": 15, "Sn 5p": 1, "Ba 5d": 1, "Sn 5s": 1, "Te 5s": 1, "the rest": 7}, "shares_within_0.3_eV_of_the_conduction_band_bottom_percent": {"Te 5p": 37, "Sn 5s": 30, "Ba 5d": 12, "Se 4p": 9, "Ag 4d": 3, "Sn 5p": 1, "the rest": 8}, "shares_of_the_highest_filled_state_percent": {"Te 5p": 55, "Se 4p": 17, "Ag 4d": 17, "Sn 5s": 3, "Ba 5d": 2, "the rest": 5}, "shares_of_the_lowest_empty_state_percent": {"Te 5p": 35, "Sn 5s": 30, "Ba 5d": 14, "Se 4p": 9, "Ag 4d": 4, "the rest": 9}}, "ground_state": {"method": "r²SCAN+rVV10", "program": "our DFT code", "energy_above_hull_meV_per_atom": 40, "magnetic_order": "none"}, "notes_on_the_results": {"notes": ["Part of Sn 5p lies far down, among the s bands, which pull its lower mark down to −11.9 eV, and can pull its centre too, which comes out at −5.24 eV, so neither is given as a value.", "Energies are from the valence-band top, and states are counted down to −12 eV, or −17 for Ba 5p, Sn 5s, Sn 5p, Te 5s, Te 5p and Se 4p. A shell may have gaps between its marks, so its centre is a mean and needn't be a level. Weight in a distant band can pull a mark far out, and the centre too.", "The highest energy at which Ba 5p holds most of the states is −13.81 eV, and the next band begins 0.10 eV above that.", "The remaining notes are on the crystal's structure and ground state.", "The crystal's relaxation moved far from the starting structure."]}, "run_times": {"this_property": ["Our DFT code, r²SCAN+rVV10 single point with density of states, 2 runs (8 atoms, 150 k-points, 10×10×10 k-mesh for the density of states): 2.0 to 2.4 min each on 16 vCPUs (AMD EPYC).", "Of these, the runs added for the analysis of the shells (methods run: r²SCAN+rVV10) used 38 vCPU-minutes.", "Of these, the runs added for the analysis of the band edges (methods run: r²SCAN+rVV10) used 31 vCPU-minutes.", "A calculation may also rest on runs that weren't added for it."]}}